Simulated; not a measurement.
{"formula": "AcInIO6", "space_group": "P312", "property": "band gap", "method": {"name": "HSE06, without phonons or spin–orbit coupling", "program": "dft", "known_error": "We have no test on such magnets, and in our tests on 44 magnetic insulators of 3d metals HSE06 missed the measured gap by 0.7 eV on average."}, "notes": ["The least direct gap is taken within one spin.", "HSE06's band edges were sought on its k-mesh, at points where the ground state's bands lie at or near their edges, and where its own levels pointed to a narrower gap. So a place that symmetry doesn't fix is usually taken from those bands, and is only rough.", "HSE06 with spin–orbit coupling isn't set up here for magnets.", "Spin–orbit coupling, which is left out, may change this gap.", "Coordinates of k are in the reciprocal axes of the conventional cell.", "The remaining notes are on the crystal's structure and ground state.", "Without a U, r²SCAN can turn an insulating oxide or halide with moments into a metal.", "r²SCAN can give a metal moments that are too large, or that the real one lacks, and can choose the wrong order."], "caution": "The crystal's structure or ground state is in some doubt; see the notes after the results.", "values": {"band_gap_eV": 0.49, "gap_type": "between opposite spins", "valence_top_at": "A", "conduction_bottom_at": "Γ", "least_direct_gap_eV": 3.08, "least_direct_gap_at": "near k = (0, 0, 0.02)", "band_gap_with_spin_orbit_eV": null, "sizes_of_the_largest_moments_within_atomic_spheres_μB": {"O": 0.13, "I": 0.11}}, "structure": {"cell": {"a": 5.509, "c": 5.343}, "sites": [["In", "1a", 0, 0, 0], ["Ac", "1d", "1/3", "2/3", 0.5], ["I", "1e", "2/3", "1/3", 0], ["O", "6l", 0.3554, 0.0464, 0.787]], "relaxed_in": "r²SCAN", "starting_structure": "a calculated one from the Alexandria database"}, "ground_state": {"method": "r²SCAN", "program": "dft", "energy_above_hull_meV_per_atom": 93, "band_gap_eV": 0.0, "band_gap_with_spin_orbit_eV": 0.0, "magnetic_order": "ferromagnetic", "kind_of_order_is_decided_in_this_method": false}, "notes_on_the_results": {"notes": ["The valence top is in the majority spin, and the conduction bottom in the other.", "The remaining notes are on the crystal's structure and ground state.", "The magnetic order is undecided, since a rougher run with opposed spins, which are slight within the atomic spheres, ended near or below parallel spins and wasn't followed up.", "Spin–orbit coupling takes the ground state's density of states at the Fermi level from 0.07 to 0.00 per eV per atom."]}, "run_times": {"this_property": ["HSE06 single point with band energies (9 atoms, 5×5×5 k-mesh, bands at 6 k-points, spin-polarised): 2.5 min on 16 vCPUs (Intel Xeon)."]}}